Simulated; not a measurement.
{"formula": "SrTe2O6", "space_group": "P312", "property": "lattice thermal conductivity", "of": {"temperature_K": 300}, "method": {"name": "harmonic phonons by finite displacements in r²SCAN", "program": "Our DFT code for the forces and phonopy 4.13 for the interpolation, with our own scripts for the force constants and sums", "known_error": "In our tests of r²SCAN, 11 of 136 crystals with a measured structure had an imaginary mode, and in 7 crystals whose lowest mode was at 20i to 73i cm⁻¹, VASP's lay within 9 cm⁻¹ of it."}, "notes": ["The values leave out spin–orbit coupling.", "The remaining notes are on the crystal's structure and ground state.", "The gap in r²SCAN is typically 20 to 30% too narrow, by our tests."], "caution": "Some of these results are doubtful; see the notes after them.", "structure": {"cell": {"a": 5.53, "c": 5.237}, "sites": [["Sr", "1a", 0, 0, 0], ["Te", "1d", "1/3", "2/3", 0.5], ["Te", "1f", "2/3", "1/3", 0.5], ["O", "6l", 0.0334, 0.3884, 0.7085]], "relaxed_in": "r²SCAN", "starting_structure": "a calculated one from the Open Quantum Materials Database"}, "values": {"conductivity_W_per_m_K": null}, "ground_state": {"method": "r²SCAN", "program": "our DFT code", "energy_above_hull_meV_per_atom": 119, "magnetic_order": "none"}, "notes_on_the_results": {"notes": ["No conductivity was calculated, since the Boltzmann equation needs every phonon to be real.", "There are imaginary modes at 4 of the 4 wavevectors that were calculated. The lowest calculated mode is 165i cm⁻¹ at Γ. It has 98% of its kinetic energy on O, and moves the atoms mostly perpendicular to c. O moves furthest. So the crystal would distort at 0 K, unless zero-point motion prevents it. Heat can make such a structure stable, which harmonic phonons can't show.", "The remaining notes are on the crystal's structure and ground state.", "Another structure of this formula, one built by analogy with a form of BaTe₂O₆, in space group Cmcm, lies 58 meV per atom below the crystal."]}, "run_times": {"this_property": ["Our DFT code, r²SCAN single point, 13 runs (9 atoms, 192 k-points): 17 to 41 s each on 4 vCPUs (Intel Xeon), summing to 6.8 min.", "Our DFT code, r²SCAN single point, 34 runs (18 atoms, 96 k-points): 7 to 45 s each on 16 vCPUs, summing to 9.4 min.", "Our DFT code, r²SCAN DFPT permittivity and Born charges with their ground state (9 atoms, 80 k-points, further k-points of its own for the field's response): 30 s on 4 vCPUs (Intel Xeon).", "phonopy, phonon spectrum and thermal properties from given force constants (9 atoms): 3 s on 4 vCPUs (AMD EPYC).", "phonopy, phonon density of states from given force constants (9 atoms): 2 s on 4 vCPUs (AMD EPYC).", "Together these used 3.0 vCPU-hours."]}}